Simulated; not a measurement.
{"formula": "Sr2Rh3PtSb4", "space_group": "P-4m2", "property": "Bader charges", "method": {"name": "r²SCAN, with Bader's analysis of the density", "program": "our DFT code", "known_error": "In our tests on over 100 crystals, our DFT code's and VASP's mean charges of an element differed by 0.01 e in the median, and by about 0.3 e at most, in perchlorates, where our DFT code's match a calculation with all the electrons."}, "notes": ["Sites are numbered by element in the order of the structure's list, and are given only where an element's atoms differ by 0.05 e or more.", "A Bader charge is not an oxidation state: in a salt it's usually smaller, and in an alloy it also counts how the atoms share the space.", "Our own script averages the atoms' charges, and gives any maximum of the density on a bond between two like atoms of a non-metal or metalloid to those atoms.", "Electrons between the atoms, as in an electride, count as an atom's unless the density has a maximum there.", "The values leave out spin–orbit coupling."], "values": {"mean_charges_e": {"Sr": 1.42, "Rh": -0.78, "Pt": -0.96, "Sb": 0.11}, "charges_of_unlike_sites_e": {"Rh1": -0.59, "Rh2": -0.88, "Sb1": 0.09, "Sb2": 0.09, "Sb3": 0.14}, "mean_basin_volumes_Å3": {"Sr": 18.7, "Rh": 22.2, "Pt": 24.8, "Sb": 23.8}}, "structure": {"cell": {"a": 4.642, "c": 10.398}, "sites": [["Sr", "2g", 0, 0.5, 0.248], ["Rh", "1a", 0, 0, 0], ["Rh", "2g", 0, 0.5, 0.6197], ["Pt", "1b", 0.5, 0.5, 0], ["Sb", "1c", 0.5, 0.5, 0.5], ["Sb", "1d", 0, 0, 0.5], ["Sb", "2g", 0, 0.5, 0.8718]], "relaxed_in": "r²SCAN", "starting_structure": "a calculated one from the Alexandria database"}, "ground_state": {"method": "r²SCAN", "program": "our DFT code", "energy_above_hull_meV_per_atom": 32, "magnetic_order": "none"}, "run_times": {"this_property": ["Our DFT code, r²SCAN single point with Bader charges (10 atoms, 384 k-points): 42 s on 4 vCPUs (AMD EPYC)."]}}